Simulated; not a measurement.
{"material": "HfRu on InAlP₂(001)", "family": "metallic compounds on III–V and II–VI semiconductors", "design": {"semiconductor": "InAlP2", "face": "(001)", "contact": "HfRu"}, "name": "HfRu on InAlP₂(001)", "semiconductor": "InAlP2", "semiconductor_face": "(001)", "contact": "HfRu", "contact_structure": "relaxed from COD 1538250", "contact_space_group": "Pm-3m", "spin": "none, so any magnetic order is left out", "terminating_element": null, "segregated_element": null, "method": "Periodic cells of alternating semiconductor and contact, each with two interfaces and its own orientation of the contact, which takes the strain. The learned potential PET-MAD chose each cell's endings and arrangement. Our DFT code then relaxed all but the semiconductor's middle in r²SCAN (PAW, 480 eV). A barrier joins r²SCAN's Fermi level to the bulk's HSE06 band edges through the electrostatic potential in that middle, with spin–orbit coupling in the valence edge. It and the interface energy are means of the cell's two interfaces. The interface energy is against the bulk semiconductor and the strained contact, whose strain energy is the learned potential's, at the chemical potentials given, which are in the middle of any range that is left free, and against the pure element for any added atoms. That with no reservoir has each cell at the potentials that favour it least, of those that the two crystals allow with the difference between the two mixed elements held as given. A relaxation has settled once its forces are under 0.12 eV/Å and the next step promises under 0.03 eV, or once they are under 0.35 eV/Å and two steps have gained under 0.03 eV.", "check_against_measurements": {"summary": "This method failed its comparison with measurements on such contacts. Against 47 published barriers of cleanly laid contacts on III–V crystals, nearly all pure metals and two on an antimony-covered face, it was 0.30 eV off (root mean square), and 0.19 eV too low on average. The difference between two contacts on one crystal was 0.22 eV off, which is worse than the 0.17 eV of predicting none, though the difference between two semiconductors under one metal did beat that. These compounds, the ordered alloys and interface energies are unchecked. So these values are this method's, and aren't known to be a real contact's.", "properties": {}}, "notes": ["every interface is clean and at 0 K; the search lets the outer 3 to 4 Å of each crystal mix, which for a reactive metal can take up most or all of the contact, as that may be only 11 Å thick", "the search is short and can miss the lowest arrangement, and the barriers have no image lowering or band bending", "the k-mesh is shifted to leave out the zone's centre, so states at a band's very edge aren't sampled; a negative barrier means that the Fermi level lies in the band, and its size is rough", "VASP supplied the band edges' small steps from the k-mesh to the true extrema, and the spin–orbit shift", "the two mixed elements' chemical potentials differ as the energies of formation of InP and AlP do, or as nearly as the contact allows", "InAlP₂ is an ordered crystal, which stands for the alloy with equal parts"], "caution": "Some of these results are doubtful; see the notes after them.", "electron_barrier_eV": 1.08, "hole_barrier_eV": 1.15, "hse06_band_gap_eV": 2.23, "interface_energy_J_per_m2": 0.8, "interface_energy_with_no_reservoir_J_per_m2": 1.27, "values_are": "means over the cells", "cells_without_a_result": 0, "barrier_standard_error_eV": 0.22, "barrier_standard_error_is": "from these cells' scatter", "chemical_potentials_against_the_elements_eV": {"In": -0.36, "Al": -1.1, "P": -0.36, "Hf": -0.86, "Ru": -0.86}, "cells": [{"contact_face": "(100)", "contact_strains_percent": [-1.8, -1.8], "area_angstrom2": 80.5, "formula": "Al20Hf39In20P46Ru33", "electron_barrier_eV": 1.31, "hole_barrier_eV": 0.92, "interface_energy_J_per_m2": 0.6, "rough_electron_barriers_at_the_semiconductors_upper_and_lower_faces_from_the_field_in_its_middle_eV": [1.22, 1.4], "k_mesh": [4, 4, 1], "largest_force_eV_per_angstrom": 0.027, "relaxation_settled": true, "thickest_mixed_layer_angstrom": 1.1, "contact_atoms": 72, "contact_atoms_over_3.6_angstrom_from_the_semiconductors": 44, "structure_from_the_learned_potential": {"lattice_angstrom": [[4.012, 8.024, 0.0], [-8.024, 4.012, 0.0], [-3.9, -2.788, 39.407]], "species": ["Hf", "Hf", "Hf", "Hf", "Hf", "Hf", "Hf", "Hf", "Ru", "Ru", "Ru", "Ru", "Ru", "Ru", "Ru", "Ru", "P", "Hf", "Hf", "Hf", "Hf", "Hf", "Hf", "Hf", "P", "P", "P", "P", "In", "In", "In", "In", "In", "P", "P", "P", "P", "P", "Al", "Al", "Al", "Al", "Al", "P", "P", "P", "P", "P", "In", "In", "In", "In", "In", "P", "P", "P", "P", "P", "Al", "Al", "Al", "Al", "Al", "P", "P", "P", "P", "P", "In", "In", "In", "In", "In", "P", "P", "P", "P", "P", "Al", "Al", "Al", "Al", "Al", "P", "P", "P", "P", "P", "In", "In", "In", "In", "In", "P", "P", "P", "P", "P", "Al", "Al", "Al", "Al", "Al", "P", "P", "P", "Ru", "P", "P", "P", "Hf", "Hf", "Hf", "Hf", "Hf", "Hf", "Hf", "Hf", "Ru", "Ru", "Ru", "Ru", "Ru", "Ru", "Ru", "Ru", "Hf", "Hf", "Hf", "Hf", "Hf", "Hf", "Hf", "Hf", "Ru", "Ru", "Ru", "Ru", "Ru", "Ru", "Ru", "Ru", "Hf", "Hf", "Hf", "Hf", "Hf", "Hf", "Hf", "Hf", "Ru", "Ru", "Ru", "Ru", "Ru", "Ru", "Ru", "Ru"], "cartesian_positions_angstrom": [[-0.064, 7.876, -16.203], [-4.079, 9.882, -16.166], [-2.07, 3.865, -16.165], [-5.083, 2.873, -16.103], [0.939, 4.855, -16.103], [-3.085, 6.87, -16.096], [-1.057, 0.863, -16.086], [-6.085, 5.872, -16.028], [1.899, 6.885, -14.529], [-2.03, 8.867, -14.526], [-1.05, 5.918, -14.52], [-3.091, 1.81, -14.515], [-4.072, 4.86, -14.437], [-0.071, 2.874, -14.43], [-7.09, 3.849, -14.415], [-5.08, 7.891, -14.415], [-0.06, 7.88, -13.26], [-2.073, 3.867, -12.98], [-4.091, 9.886, -12.975], [-4.994, 2.561, -12.701], [-6.087, 5.874, -12.658], [0.843, 5.192, -12.678], [-2.731, 7.021, -12.619], [2.578, 8.713, -12.572], [-3.983, 4.798, -11.787], [-0.167, 2.939, -11.784], [-7.137, 3.783, -11.768], [-5.025, 7.966, -11.747], [2.042, 6.539, -10.041], [-2.067, 9.52, -9.986], [-1.944, 6.32, -9.864], [-2.062, 1.628, -9.821], [-5.993, 5.985, -9.693], [-4.031, 10.032, -8.378], [0.075, 6.031, -8.335], [-0.074, 10.049, -8.324], [-0.063, 2.021, -8.225], [-3.924, 6.015, -8.209], [0.001, 8.038, -7.0], [-3.99, 12.011, -7.001], [-4.035, 8.062, -6.996], [0.009, 4.042, -6.994], [-4.013, 4.002, -6.977], [-6.014, 4.005, -5.688], [2.001, 4.016, -5.688], [2.014, 8.015, -5.705], [-1.998, 4.011, -5.698], [-2.011, 8.033, -5.704], [-2.006, 10.03, -4.14], [-6.018, 6.018, -4.14], [2.006, 6.018, -4.14], [-2.006, 2.006, -4.14], [-2.006, 6.018, -4.14], [0.0, 10.03, -2.588], [-4.012, 6.018, -2.588], [-4.012, 10.03, -2.588], [0.0, 2.006, -2.588], [0.0, 6.018, -2.588], [-4.012, 4.012, -1.294], [-4.012, 8.024, -1.294], [0.0, 0.0, -1.294], [0.0, 4.012, -1.294], [0.0, 8.024, -1.294], [-6.018, 4.012, 0.0], [2.006, 4.012, 0.0], [2.006, 8.024, 0.0], [-2.006, 4.012, 0.0], [-2.006, 8.024, 0.0], [-2.006, 10.03, 1.552], [-6.018, 6.018, 1.552], [2.006, 6.018, 1.552], [-2.006, 2.006, 1.552], [-2.006, 6.018, 1.552], [0.0, 10.03, 3.104], [-4.012, 6.018, 3.104], [-4.012, 10.03, 3.104], [0.0, 2.006, 3.104], [0.0, 6.018, 3.104], [-4.012, 4.012, 4.398], [-4.012, 8.024, 4.398], [0.0, 0.0, 4.398], [0.0, 4.012, 4.398], [0.0, 8.024, 4.398], [-6.03, 3.995, 5.682], [2.026, 4.012, 5.701], [2.009, 7.984, 5.689], [-2.009, 3.991, 5.677], [-2.013, 8.067, 5.713], [-1.995, 6.016, 7.198], [-2.054, 1.97, 7.222], [-6.035, 5.998, 7.225], [2.104, 6.004, 7.292], [-2.062, 10.074, 7.315], [0.029, 6.01, 8.721], [-0.035, 1.939, 8.735], [-4.012, 5.963, 8.763], [-4.038, 2.037, 8.809], [-3.993, 10.062, 9.004], [-0.049, 3.979, 9.932], [-0.048, 8.002, 10.028], [-3.969, 7.92, 10.134], [-3.83, 4.016, 10.17], [-7.95, 4.133, 10.37], [-6.144, 7.546, 11.23], [1.844, 8.405, 11.322], [-1.954, 7.538, 11.343], [-5.732, 5.23, 11.434], [-1.772, 4.041, 11.596], [-4.978, 3.023, 12.24], [-4.046, 10.078, 12.54], [-2.781, 2.095, 13.248], [0.123, 3.168, 13.291], [-3.898, 5.066, 13.335], [-1.078, 6.057, 13.375], [-6.996, 4.194, 13.4], [-1.927, 9.034, 13.421], [-4.987, 7.966, 13.474], [1.923, 7.092, 13.5], [-4.942, 3.106, 15.009], [1.024, 5.046, 15.048], [-0.969, 1.096, 15.073], [0.031, 8.09, 15.075], [-1.952, 4.088, 15.098], [-2.952, 7.066, 15.115], [-3.974, 10.094, 15.134], [-5.978, 6.099, 15.13], [-2.953, 2.079, 16.688], [0.045, 3.088, 16.718], [-6.976, 4.089, 16.718], [-3.963, 5.075, 16.712], [-1.949, 9.098, 16.723], [-0.961, 6.086, 16.741], [2.042, 7.094, 16.754], [-4.972, 8.089, 16.754], [-1.958, 4.08, 18.38], [-0.958, 1.073, 18.385], [-5.974, 6.087, 18.388], [-4.967, 3.076, 18.353], [0.049, 8.095, 18.392], [1.049, 5.089, 18.392], [-3.967, 10.103, 18.38], [-2.959, 7.093, 18.385], [-2.96, 2.076, 20.002], [2.051, 7.094, 20.04], [-6.976, 4.085, 20.008], [-1.957, 9.098, 19.995], [-0.954, 6.09, 20.021], [0.046, 3.08, 19.999], [-4.968, 8.096, 20.018], [-3.963, 5.085, 19.981], [-1.961, 4.084, 21.631], [-0.959, 1.068, 21.668], [-5.97, 6.088, 21.631], [-4.968, 3.082, 21.623], [0.052, 8.093, 21.669], [1.051, 5.094, 21.671], [-3.97, 10.107, 21.662], [-2.961, 7.092, 21.632]]}, "structure_relaxed_in_r2scan": {"lattice_angstrom": [[4.012, 8.024, 0.0], [-8.024, 4.012, 0.0], [-3.883, -2.787, 39.403]], "species": ["Hf", "Hf", "Hf", "Hf", "Hf", "Hf", "Hf", "Hf", "Ru", "Ru", "Ru", "Ru", "Ru", "Ru", "Ru", "Ru", "P", "Hf", "Hf", "Hf", "Hf", "Hf", "Hf", "Hf", "P", "P", "P", "P", "In", "In", "In", "In", "In", "P", "P", "P", "P", "P", "Al", "Al", "Al", "Al", "Al", "P", "P", "P", "P", "P", "In", "In", "In", "In", "In", "P", "P", "P", "P", "P", "Al", "Al", "Al", "Al", "Al", "P", "P", "P", "P", "P", "In", "In", "In", "In", "In", "P", "P", "P", "P", "P", "Al", "Al", "Al", "Al", "Al", "P", "P", "P", "P", "P", "In", "In", "In", "In", "In", "P", "P", "P", "P", "P", "Al", "Al", "Al", "Al", "Al", "P", "P", "P", "Ru", "P", "P", "P", "Hf", "Hf", "Hf", "Hf", "Hf", "Hf", "Hf", "Hf", "Ru", "Ru", "Ru", "Ru", "Ru", "Ru", "Ru", "Ru", "Hf", "Hf", "Hf", "Hf", "Hf", "Hf", "Hf", "Hf", "Ru", "Ru", "Ru", "Ru", "Ru", "Ru", "Ru", "Ru", "Hf", "Hf", "Hf", "Hf", "Hf", "Hf", "Hf", "Hf", "Ru", "Ru", "Ru", "Ru", "Ru", "Ru", "Ru", "Ru"], "cartesian_positions_angstrom": [[-0.069, 7.87, -16.204], [-4.081, 9.877, -16.154], [-2.073, 3.857, -16.174], [-5.09, 2.873, -16.095], [0.942, 4.842, -16.093], [-3.095, 6.863, -16.088], [-1.056, 0.854, -16.077], [-6.088, 5.864, -15.995], [1.878, 6.882, -14.552], [-2.02, 8.861, -14.548], [-1.056, 5.91, -14.55], [-3.092, 1.802, -14.537], [-4.048, 4.843, -14.499], [-0.099, 2.871, -14.485], [-7.118, 3.842, -14.489], [-5.057, 7.887, -14.49], [-0.065, 7.87, -13.322], [-2.072, 3.856, -13.023], [-4.091, 9.882, -12.971], [-5.04, 2.581, -12.736], [-6.086, 5.868, -12.605], [0.891, 5.165, -12.703], [-2.745, 6.991, -12.633], [2.588, 8.715, -12.576], [-3.963, 4.786, -11.812], [-0.186, 2.937, -11.794], [-7.159, 3.779, -11.801], [-4.997, 7.953, -11.8], [1.981, 6.449, -10.078], [-2.002, 9.586, -10.004], [-1.997, 6.389, -9.81], [-1.994, 1.541, -9.736], [-6.015, 5.936, -9.703], [-4.034, 10.027, -8.427], [0.045, 6.027, -8.324], [-0.036, 10.048, -8.303], [-0.022, 2.006, -8.177], [-3.971, 6.02, -8.197], [-0.004, 8.031, -6.987], [-3.98, 11.98, -6.995], [-4.048, 8.072, -7.005], [-0.003, 4.048, -6.97], [-3.995, 4.001, -6.959], [-6.008, 4.002, -5.682], [2.0, 4.021, -5.683], [2.018, 8.011, -5.703], [-1.997, 4.015, -5.676], [-2.024, 8.038, -5.705], [-2.006, 10.03, -4.14], [-6.018, 6.018, -4.14], [2.006, 6.018, -4.14], [-2.006, 2.006, -4.14], [-2.006, 6.018, -4.14], [0.0, 10.03, -2.588], [-4.012, 6.018, -2.588], [-4.012, 10.03, -2.588], [0.0, 2.006, -2.588], [0.0, 6.018, -2.588], [-4.012, 4.012, -1.294], [-4.012, 8.024, -1.294], [0.0, 0.0, -1.294], [0.0, 4.012, -1.294], [0.0, 8.024, -1.294], [-6.018, 4.012, 0.0], [2.006, 4.012, 0.0], [2.006, 8.024, 0.0], [-2.006, 4.012, 0.0], [-2.006, 8.024, 0.0], [-2.006, 10.03, 1.552], [-6.018, 6.018, 1.552], [2.006, 6.018, 1.552], [-2.006, 2.006, 1.552], [-2.006, 6.018, 1.552], [0.0, 10.03, 3.104], [-4.012, 6.018, 3.104], [-4.012, 10.03, 3.104], [0.0, 2.006, 3.104], [0.0, 6.018, 3.104], [-4.012, 4.012, 4.398], [-4.012, 8.024, 4.398], [0.0, 0.0, 4.398], [0.0, 4.012, 4.398], [0.0, 8.024, 4.398], [-6.031, 3.999, 5.691], [2.025, 4.013, 5.707], [2.009, 7.978, 5.686], [-2.014, 4.003, 5.685], [-2.021, 8.058, 5.726], [-2.027, 6.012, 7.226], [-2.043, 1.966, 7.199], [-6.041, 6.0, 7.233], [2.102, 6.003, 7.291], [-2.078, 10.072, 7.313], [0.024, 6.031, 8.716], [-0.05, 1.974, 8.737], [-4.056, 5.959, 8.832], [-4.031, 2.032, 8.779], [-4.002, 10.083, 9.017], [-0.074, 4.016, 9.927], [-0.052, 8.022, 10.015], [-3.978, 7.945, 10.146], [-3.802, 3.962, 10.161], [-7.979, 4.169, 10.352], [-6.174, 7.536, 11.22], [1.845, 8.398, 11.309], [-1.948, 7.531, 11.325], [-5.678, 5.23, 11.391], [-1.787, 4.055, 11.622], [-4.969, 3.035, 12.199], [-4.019, 10.086, 12.527], [-2.791, 2.093, 13.257], [0.125, 3.144, 13.312], [-3.851, 5.065, 13.346], [-1.03, 6.077, 13.359], [-6.945, 4.176, 13.416], [-1.894, 9.036, 13.405], [-4.987, 7.984, 13.46], [1.972, 7.131, 13.514], [-4.926, 3.108, 15.06], [1.046, 5.071, 15.078], [-0.936, 1.094, 15.087], [0.052, 8.086, 15.103], [-1.933, 4.08, 15.113], [-2.933, 7.066, 15.102], [-3.952, 10.094, 15.139], [-5.967, 6.119, 15.138], [-2.942, 2.08, 16.671], [0.057, 3.087, 16.694], [-6.964, 4.094, 16.699], [-3.949, 5.081, 16.688], [-1.938, 9.101, 16.69], [-0.948, 6.086, 16.707], [2.058, 7.094, 16.73], [-4.954, 8.089, 16.72], [-1.943, 4.079, 18.376], [-0.945, 1.074, 18.376], [-5.956, 6.084, 18.379], [-4.955, 3.076, 18.346], [0.063, 8.095, 18.38], [1.064, 5.087, 18.379], [-3.952, 10.103, 18.372], [-2.945, 7.094, 18.368], [-2.945, 2.075, 19.996], [2.064, 7.092, 20.031], [-6.964, 4.081, 20.002], [-1.945, 9.094, 19.978], [-0.941, 6.087, 20.01], [0.06, 3.077, 19.989], [-4.955, 8.091, 20.007], [-3.95, 5.083, 19.965], [-1.947, 4.08, 21.607], [-0.948, 1.064, 21.648], [-5.961, 6.085, 21.606], [-4.952, 3.078, 21.597], [0.067, 8.086, 21.65], [1.067, 5.091, 21.65], [-3.96, 10.105, 21.643], [-2.95, 7.087, 21.609]]}}, {"contact_face": "(111)", "contact_strains_percent": [5.4, 1.4], "area_angstrom2": 96.6, "formula": "Al24Hf35In24P55Ru35", "electron_barrier_eV": 0.86, "hole_barrier_eV": 1.37, "interface_energy_J_per_m2": 1.0, "rough_electron_barriers_at_the_semiconductors_upper_and_lower_faces_from_the_field_in_its_middle_eV": [0.56, 1.17], "k_mesh": [4, 2, 1], "largest_force_eV_per_angstrom": 0.098, "relaxation_settled": true, "thickest_mixed_layer_angstrom": 0.7, "contact_atoms": 70, "contact_atoms_over_3.6_angstrom_from_the_semiconductors": 38, "structure_from_the_learned_potential": {"lattice_angstrom": [[-8.024, 0.0, 0.0], [-4.012, -12.035, 0.0], [-4.386, -2.14, 36.621]], "species": ["Hf", "Hf", "Hf", "Hf", "Hf", "Ru", "Ru", "Ru", "Ru", "Ru", "Hf", "Hf", "Hf", "Hf", "Hf", "Ru", "Ru", "P", "Ru", "P", "P", "P", "P", "P", "In", "In", "In", "In", "In", "In", "P", "P", "P", "P", "P", "P", "Al", "Al", "Al", "Al", "Al", "Al", "P", "P", "P", "P", "P", "P", "In", "In", "In", "In", "In", "In", "P", "P", "P", "P", "P", "P", "Al", "Al", "Al", "Al", "Al", "Al", "P", "P", "P", "P", "P", "P", "In", "In", "In", "In", "In", "In", "P", "P", "P", "P", "P", "P", "Al", "Al", "Al", "Al", "Al", "Al", "P", "P", "P", "P", "P", "P", "In", "In", "In", "In", "In", "In", "P", "P", "P", "P", "P", "P", "Al", "Al", "Al", "Al", "Al", "Al", "Ru", "Ru", "P", "P", "P", "P", "P", "P", "P", "Hf", "Hf", "Hf", "Hf", "Hf", "Ru", "Ru", "Ru", "Ru", "Ru", "Hf", "Hf", "Hf", "Hf", "Hf", "Ru", "Ru", "Ru", "Ru", "Ru", "Hf", "Hf", "Hf", "Hf", "Hf", "Ru", "Ru", "Ru", "Ru", "Ru", "Hf", "Hf", "Hf", "Hf", "Hf", "Ru", "Ru", "Ru", "Ru", "Ru", "Hf", "Hf", "Hf", "Hf", "Hf", "Ru", "Ru", "Ru", "Ru", "Ru"], "cartesian_positions_angstrom": [[-5.427, -6.261, -14.832], [-5.423, -11.129, -14.687], [-1.41, -3.86, -14.746], [-9.48, -8.676, -14.752], [-5.352, -1.447, -14.494], [-6.828, -8.524, -13.904], [-2.602, -1.5, -13.882], [-6.704, -3.91, -13.845], [-2.789, -6.227, -13.845], [-10.762, -11.009, -13.73], [-8.164, -6.189, -12.888], [-4.27, -8.822, -12.833], [-8.091, -1.583, -12.799], [-4.059, -3.947, -12.74], [-7.863, -10.827, -12.68], [-5.445, -6.317, -12.227], [-9.411, -8.461, -12.188], [-4.951, -11.274, -12.071], [-9.195, -3.853, -12.071], [-3.95, -1.394, -11.97], [-5.915, -0.308, -11.876], [-3.082, -6.833, -11.632], [-7.007, -8.27, -11.578], [-6.807, -4.106, -11.53], [-9.979, -9.906, -10.061], [-2.068, -2.398, -9.987], [-6.03, -10.04, -9.881], [-1.938, -5.442, -9.846], [-6.093, -2.176, -9.835], [-5.981, -6.02, -9.649], [-3.947, -10.004, -8.402], [-4.022, -2.046, -8.322], [-8.053, -10.106, -8.316], [-8.126, -1.962, -8.317], [-8.052, -6.029, -8.24], [-3.91, -5.943, -8.203], [-4.015, -12.002, -7.032], [-3.958, -8.014, -7.015], [-8.01, -8.076, -7.001], [-4.017, -0.036, -7.006], [-8.035, -3.978, -6.98], [-4.037, -3.98, -6.914], [-10.003, -8.04, -5.697], [-2.006, -3.999, -5.679], [-5.985, -8.032, -5.726], [-6.05, -4.001, -5.673], [-10.039, -12.037, -5.715], [-6.015, -12.034, -5.715], [-10.03, -10.03, -4.14], [-2.006, -6.018, -4.14], [-6.018, -10.03, -4.14], [-6.018, -6.018, -4.14], [-6.018, -2.006, -4.14], [-2.006, -2.006, -4.14], [-8.024, -10.03, -2.588], [-8.024, -6.018, -2.588], [-4.012, -10.03, -2.588], [-4.012, -6.018, -2.588], [-4.012, -2.006, -2.588], [-8.024, -2.006, -2.588], [-8.024, -8.024, -1.294], [-8.024, -4.012, -1.294], [-4.012, -8.024, -1.294], [-4.012, -4.012, -1.294], [-8.024, -12.035, -1.294], [0.0, 0.0, -1.294], [-10.03, -8.024, 0.0], [-2.006, -4.012, 0.0], [-6.018, -8.024, 0.0], [-6.018, -4.012, 0.0], [-10.03, -12.035, 0.0], [-6.018, -12.035, 0.0], [-10.03, -10.03, 1.552], [-2.006, -6.018, 1.552], [-6.018, -10.03, 1.552], [-6.018, -6.018, 1.552], [-6.018, -2.006, 1.552], [-2.006, -2.006, 1.552], [-8.024, -10.03, 3.104], [-8.024, -6.018, 3.104], [-4.012, -10.03, 3.104], [-4.012, -6.018, 3.104], [-4.012, -2.006, 3.104], [-8.024, -2.006, 3.104], [-8.024, -8.024, 4.398], [-8.024, -4.012, 4.398], [-4.012, -8.024, 4.398], [-4.012, -4.012, 4.398], [-8.024, -12.035, 4.398], [0.0, 0.0, 4.398], [-10.032, -8.056, 5.706], [-2.004, -4.019, 5.692], [-6.029, -8.028, 5.716], [-6.024, -4.016, 5.707], [-10.029, -12.04, 5.704], [-6.001, -12.018, 5.691], [-1.908, -1.995, 7.202], [-10.009, -6.034, 7.218], [-6.134, -6.011, 7.255], [-5.987, -10.034, 7.266], [-6.077, -2.01, 7.255], [-10.0, -10.057, 7.274], [-3.954, -2.02, 8.726], [-4.072, -6.078, 8.739], [-7.983, -10.113, 8.829], [-3.982, -10.006, 8.858], [-8.11, -5.972, 8.872], [-8.026, -2.028, 8.911], [-3.752, -4.042, 9.877], [-3.551, -7.985, 10.068], [-7.976, -8.043, 10.084], [-4.108, -0.156, 10.13], [-4.077, -11.991, 10.17], [-8.43, -4.015, 10.342], [-2.303, -2.545, 11.197], [-4.54, -5.925, 11.272], [-9.724, -8.555, 11.531], [-6.089, -0.265, 11.581], [-2.162, -0.188, 11.646], [-6.337, -7.306, 11.797], [-6.208, -9.525, 11.84], [-2.427, -4.869, 11.826], [-6.537, -4.508, 11.874], [-8.451, -10.636, 12.675], [-4.431, -3.325, 12.736], [-8.517, -6.229, 12.763], [-4.101, -8.379, 12.812], [-8.222, -1.47, 12.794], [-5.6, -10.889, 13.718], [-5.802, -6.009, 13.766], [-1.676, -3.617, 13.783], [-5.676, -1.156, 13.803], [-9.674, -8.426, 13.891], [-3.014, -1.141, 14.488], [-6.986, -8.446, 14.516], [-7.062, -3.671, 14.579], [-3.097, -5.921, 14.535], [-11.035, -10.88, 14.591], [-4.388, -3.573, 15.481], [-8.383, -1.225, 15.481], [-8.333, -10.814, 15.466], [-4.362, -8.411, 15.482], [-8.414, -6.018, 15.494], [-9.713, -8.398, 16.472], [-5.74, -6.006, 16.43], [-1.731, -3.579, 16.434], [-5.71, -1.217, 16.444], [-5.716, -10.84, 16.4], [-3.066, -5.982, 17.309], [-7.078, -3.595, 17.337], [-3.054, -1.201, 17.321], [-11.07, -10.841, 17.298], [-7.051, -8.414, 17.306], [-8.402, -10.85, 18.236], [-4.411, -8.399, 18.231], [-8.419, -5.973, 18.249], [-4.407, -3.591, 18.274], [-8.43, -1.207, 18.265], [-9.768, -8.412, 19.128], [-5.761, -5.98, 19.149], [-1.73, -3.575, 19.243], [-5.754, -1.21, 19.201], [-5.769, -10.842, 19.142], [-3.074, -1.23, 20.159], [-11.138, -10.833, 20.032], [-7.106, -8.405, 20.018], [-3.073, -5.958, 20.062], [-7.112, -3.591, 20.109], [-8.507, -10.843, 21.018], [-4.479, -8.378, 20.943], [-8.457, -5.979, 21.05], [-4.363, -3.611, 21.071], [-8.433, -1.174, 21.123]]}, "structure_relaxed_in_r2scan": {"lattice_angstrom": [[-8.024, 0.0, 0.0], [-4.012, -12.035, 0.0], [-4.453, -2.118, 36.587]], "species": ["Hf", "Hf", "Hf", "Hf", "Hf", "Ru", "Ru", "Ru", "Ru", "Ru", "Hf", "Hf", "Hf", "Hf", "Hf", "Ru", "Ru", "P", "Ru", "P", "P", "P", "P", "P", "In", "In", "In", "In", "In", "In", "P", "P", "P", "P", "P", "P", "Al", "Al", "Al", "Al", "Al", "Al", "P", "P", "P", "P", "P", "P", "In", "In", "In", "In", "In", "In", "P", "P", "P", "P", "P", "P", "Al", "Al", "Al", "Al", "Al", "Al", "P", "P", "P", "P", "P", "P", "In", "In", "In", "In", "In", "In", "P", "P", "P", "P", "P", "P", "Al", "Al", "Al", "Al", "Al", "Al", "P", "P", "P", "P", "P", "P", "In", "In", "In", "In", "In", "In", "P", "P", "P", "P", "P", "P", "Al", "Al", "Al", "Al", "Al", "Al", "Ru", "Ru", "P", "P", "P", "P", "P", "P", "P", "Hf", "Hf", "Hf", "Hf", "Hf", "Ru", "Ru", "Ru", "Ru", "Ru", "Hf", "Hf", "Hf", "Hf", "Hf", "Ru", "Ru", "Ru", "Ru", "Ru", "Hf", "Hf", "Hf", "Hf", "Hf", "Ru", "Ru", "Ru", "Ru", "Ru", "Hf", "Hf", "Hf", "Hf", "Hf", "Ru", "Ru", "Ru", "Ru", "Ru", "Hf", "Hf", "Hf", "Hf", "Hf", "Ru", "Ru", "Ru", "Ru", "Ru"], "cartesian_positions_angstrom": [[-5.371, -6.283, -14.823], [-5.378, -11.145, -14.677], [-1.382, -3.892, -14.774], [-9.428, -8.682, -14.748], [-5.326, -1.447, -14.56], [-6.792, -8.537, -13.887], [-2.576, -1.532, -13.895], [-6.696, -3.913, -13.855], [-2.728, -6.228, -13.854], [-10.678, -11.0, -13.799], [-8.108, -6.197, -12.879], [-4.228, -8.831, -12.843], [-8.071, -1.606, -12.812], [-4.006, -3.96, -12.745], [-7.799, -10.834, -12.622], [-5.408, -6.282, -12.211], [-9.362, -8.432, -12.187], [-4.654, -11.228, -12.089], [-9.219, -3.881, -12.1], [-3.916, -1.405, -12.009], [-5.879, -0.348, -11.93], [-3.097, -6.844, -11.624], [-6.955, -8.294, -11.547], [-6.768, -4.106, -11.551], [-10.068, -9.9, -10.068], [-1.989, -2.342, -10.02], [-6.206, -10.311, -9.909], [-1.966, -5.427, -9.863], [-6.065, -2.197, -9.81], [-5.986, -6.07, -9.625], [-4.074, -10.016, -8.435], [-3.977, -2.019, -8.347], [-8.168, -10.07, -8.263], [-8.09, -1.968, -8.29], [-8.078, -6.026, -8.245], [-3.911, -5.946, -8.201], [-4.038, -11.98, -7.03], [-4.003, -8.046, -7.031], [-8.057, -8.071, -6.985], [-4.059, -0.014, -6.997], [-8.025, -3.98, -6.978], [-4.031, -3.96, -6.94], [-10.052, -8.032, -5.68], [-2.005, -4.001, -5.675], [-6.018, -8.025, -5.716], [-6.036, -4.0, -5.667], [-10.07, -12.041, -5.69], [-6.042, -12.033, -5.706], [-10.03, -10.03, -4.14], [-2.006, -6.018, -4.14], [-6.018, -10.03, -4.14], [-6.018, -6.018, -4.14], [-6.018, -2.006, -4.14], [-2.006, -2.006, -4.14], [-8.024, -10.03, -2.588], [-8.024, -6.018, -2.588], [-4.012, -10.03, -2.588], [-4.012, -6.018, -2.588], [-4.012, -2.006, -2.588], [-8.024, -2.006, -2.588], [-8.024, -8.024, -1.294], [-8.024, -4.012, -1.294], [-4.012, -8.024, -1.294], [-4.012, -4.012, -1.294], [-8.024, -12.035, -1.294], [0.0, 0.0, -1.294], [-10.03, -8.024, 0.0], [-2.006, -4.012, 0.0], [-6.018, -8.024, 0.0], [-6.018, -4.012, 0.0], [-10.03, -12.035, 0.0], [-6.018, -12.035, 0.0], [-10.03, -10.03, 1.552], [-2.006, -6.018, 1.552], [-6.018, -10.03, 1.552], [-6.018, -6.018, 1.552], [-6.018, -2.006, 1.552], [-2.006, -2.006, 1.552], [-8.024, -10.03, 3.104], [-8.024, -6.018, 3.104], [-4.012, -10.03, 3.104], [-4.012, -6.018, 3.104], [-4.012, -2.006, 3.104], [-8.024, -2.006, 3.104], [-8.024, -8.024, 4.398], [-8.024, -4.012, 4.398], [-4.012, -8.024, 4.398], [-4.012, -4.012, 4.398], [-8.024, -12.035, 4.398], [0.0, 0.0, 4.398], [-10.032, -8.051, 5.7], [-2.003, -4.022, 5.702], [-6.025, -8.025, 5.7], [-6.028, -3.992, 5.719], [-10.033, -12.072, 5.722], [-6.0, -12.022, 5.688], [-1.918, -1.994, 7.218], [-10.002, -6.044, 7.238], [-6.124, -6.012, 7.24], [-5.966, -10.028, 7.252], [-6.129, -2.023, 7.339], [-9.982, -10.062, 7.258], [-3.954, -1.996, 8.763], [-4.075, -6.064, 8.753], [-7.96, -10.091, 8.808], [-3.963, -9.976, 8.845], [-8.083, -6.009, 8.867], [-8.105, -1.997, 9.005], [-3.701, -4.043, 9.87], [-3.54, -7.968, 10.066], [-7.956, -8.073, 10.101], [-4.095, -0.11, 10.134], [-4.091, -11.921, 10.219], [-8.414, -4.097, 10.391], [-2.216, -2.555, 11.117], [-4.482, -5.902, 11.285], [-9.704, -8.563, 11.548], [-6.059, -0.218, 11.596], [-2.157, -0.19, 11.685], [-6.283, -7.28, 11.759], [-6.171, -9.521, 11.821], [-2.364, -4.836, 11.839], [-6.486, -4.534, 11.854], [-8.429, -10.59, 12.697], [-4.423, -3.288, 12.715], [-8.506, -6.274, 12.747], [-4.083, -8.401, 12.814], [-8.175, -1.502, 12.797], [-5.586, -10.862, 13.724], [-5.824, -6.02, 13.727], [-1.648, -3.576, 13.774], [-5.661, -1.176, 13.807], [-9.666, -8.437, 13.895], [-3.012, -1.113, 14.505], [-6.986, -8.44, 14.586], [-7.052, -3.664, 14.582], [-3.096, -5.902, 14.535], [-11.017, -10.878, 14.59], [-4.4, -3.564, 15.482], [-8.385, -1.21, 15.495], [-8.359, -10.79, 15.494], [-4.354, -8.407, 15.493], [-8.413, -6.013, 15.503], [-9.721, -8.391, 16.482], [-5.739, -5.997, 16.417], [-1.73, -3.559, 16.417], [-5.719, -1.208, 16.45], [-5.716, -10.836, 16.4], [-3.076, -5.975, 17.29], [-7.082, -3.587, 17.335], [-3.064, -1.188, 17.315], [-11.091, -10.828, 17.31], [-7.063, -8.4, 17.309], [-8.416, -10.845, 18.228], [-4.428, -8.399, 18.222], [-8.43, -5.954, 18.228], [-4.416, -3.58, 18.245], [-8.448, -1.198, 18.255], [-9.786, -8.4, 19.127], [-5.772, -5.983, 19.119], [-1.751, -3.577, 19.21], [-5.766, -1.194, 19.17], [-5.787, -10.812, 19.126], [-3.106, -1.209, 20.116], [-11.146, -10.83, 20.015], [-7.125, -8.4, 20.002], [-3.097, -5.96, 20.023], [-7.126, -3.573, 20.069], [-8.509, -10.818, 20.972], [-4.482, -8.369, 20.922], [-8.481, -5.989, 21.002], [-4.401, -3.612, 21.002], [-8.446, -1.138, 21.045]]}}], "notes_on_the_results": {"notes": ["in cells 1 and 2 the two interfaces together are rich in the semiconductor's anions, as the search could choose among a face's endings and add atoms; a real contact with fewer to draw on could have another barrier", "the search could add or remove atoms at the chemical potentials given, as if from a reservoir, and the interface energy includes what that gained; had the two crystals been their only source, with pure elements left over or the alloy's proportions shifted, the same cells would give 1.27 J/m², or less if those elements reacted in turn", "along (001) this ordered alloy is a stack of pure planes, and the search tried only three of each face's four endings, so which parent compound's layer meets the contact, and a surplus of up to a plane, may come from that limit or from only a slight preference"]}, "run_times": ["structure search with the learned potential PET-MAD, 2 runs (158 to 173 atoms): 785 to 973 s each on 16 vCPUs (AMD EPYC).", "r²SCAN relaxation in our DFT code, 2 runs (158 to 173 atoms): 247 to 287 s each on 16 vCPUs (AMD EPYC).", "r²SCAN single point in our DFT code (158 atoms): 1,338 s on 16 vCPUs (AMD EPYC).", "r²SCAN single point in our DFT code (173 atoms): 198 s on 16 vCPUs (AMD EPYC)."]}